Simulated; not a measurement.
{"formula": "K3WO(SH)S3", "space_group": "Pmn2_1", "property": "Raman spectrum", "method": {"name": "harmonic modes at Γ, from force constants by displacements in r²SCAN+rVV10, and Born charges and Raman tensors by perturbation theory in r²SCAN, with Placzek's formula for a powder's areas at 532 nm and 300 K, off resonance", "program": "The DFT code, with our own scripts for the modes, their symmetries and their areas", "known_error": "In our tests on 40 insulators, half of 110 measured Raman lines were met within 1.4%, and nine in ten within 7%; the line of largest area was the one that is measured strongest in 8 of 10 crystals (whose spectra we took from memory), and no efficiency was set against a measured one."}, "notes": ["Strongest means of largest area. Widths aren't calculated, and a narrow line may stand taller.", "Only a few kinds of bond are examined in naming a mode's motion, so it may also stretch others.", "Polar modes are given at their transverse frequencies, with only the Raman area that is scattered within about 15 cm⁻¹ of those. Their longitudinal and oblique waves scatter at other frequencies, and are left out of the lines, the total and the shares.", "Stability away from Γ wasn't calculated.", "The values leave out spin–orbit coupling.", "The remaining notes are on the crystal's structure and ground state.", "The gap in r²SCAN+rVV10 is typically 20 to 30% too narrow, by our tests."], "caution": "Some of these results are doubtful; see the notes after them.", "values": {"lines_allowed_by_symmetry": 57, "strongest_line_cm-1": 474, "strongest_line_percent_of_area": 16, "strongest_line_efficiency_1e-9_per_cm_per_sr": 200, "total_efficiency_1e-9_per_cm_per_sr": 1200, "lines": [{"frequency_cm-1": 47, "symmetry": "A1", "area_percent_of_strongest": null, "kinetic_energy_and_motion": "W 45%, S 26%, K 19%"}, {"frequency_cm-1": 51, "symmetry": "B2", "area_percent_of_strongest": 2, "kinetic_energy_and_motion": "W 58%, S 23%"}, {"frequency_cm-1": 53, "symmetry": "B1", "area_percent_of_strongest": 13, "kinetic_energy_and_motion": "K 47%, S 41%"}, {"frequency_cm-1": 57, "symmetry": "A2", "area_percent_of_strongest": 3, "kinetic_energy_and_motion": "W 53%, K 21%, S 20%"}, {"frequency_cm-1": 61, "symmetry": "A1", "area_percent_of_strongest": 26, "kinetic_energy_and_motion": "S 43%, K 36%, W 20%"}, {"frequency_cm-1": 71, "symmetry": "A2", "area_percent_of_strongest": 7, "kinetic_energy_and_motion": "S 49%, K 45%"}, {"frequency_cm-1": 71, "symmetry": "B2", "area_percent_of_strongest": 15, "kinetic_energy_and_motion": "S 42%, K 37%, W 16%"}, {"frequency_cm-1": 73, "symmetry": "A1", "area_percent_of_strongest": 8, "kinetic_energy_and_motion": "K 54%, S 41%"}, {"frequency_cm-1": 80, "symmetry": "A2", "area_percent_of_strongest": 11, "kinetic_energy_and_motion": "S 52%, K 44%"}, {"frequency_cm-1": 81, "symmetry": "B1", "area_percent_of_strongest": 2, "kinetic_energy_and_motion": "S 52%, K 40%"}, {"frequency_cm-1": 88, "symmetry": "A1", "area_percent_of_strongest": 21, "kinetic_energy_and_motion": "S 45%, K 42%"}, {"frequency_cm-1": 89, "symmetry": "B2", "area_percent_of_strongest": 16, "kinetic_energy_and_motion": "S 69%, K 24%"}, {"frequency_cm-1": 91, "symmetry": "B1", "area_percent_of_strongest": 17, "kinetic_energy_and_motion": "K 50%, S 46%"}, {"frequency_cm-1": 92, "symmetry": "A2", "area_percent_of_strongest": "<1", "kinetic_energy_and_motion": "K 80%"}, {"frequency_cm-1": 103, "symmetry": "A1", "area_percent_of_strongest": "<1", "kinetic_energy_and_motion": "K 92%"}, {"frequency_cm-1": 105, "symmetry": "B1", "area_percent_of_strongest": 18, "kinetic_energy_and_motion": "K 55%, S 39%"}, {"frequency_cm-1": 109, "symmetry": "B2", "area_percent_of_strongest": 1, "kinetic_energy_and_motion": "K 78%"}, {"frequency_cm-1": 111, "symmetry": "A2", "area_percent_of_strongest": 2, "kinetic_energy_and_motion": "K 66%, S 30%"}, {"frequency_cm-1": 116, "symmetry": "B1", "area_percent_of_strongest": 5, "kinetic_energy_and_motion": "K 81%"}, {"frequency_cm-1": 119, "symmetry": "A1", "area_percent_of_strongest": 4, "kinetic_energy_and_motion": "K 64%, S 33%"}, {"frequency_cm-1": 120, "symmetry": "B2", "area_percent_of_strongest": "<1", "kinetic_energy_and_motion": "K 91%"}, {"frequency_cm-1": 123, "symmetry": "A2", "area_percent_of_strongest": "<1", "kinetic_energy_and_motion": "K 64%, S 31%"}, {"frequency_cm-1": 126, "symmetry": "A2", "area_percent_of_strongest": "<1", "kinetic_energy_and_motion": "K 53%, S 45%"}, {"frequency_cm-1": 132, "symmetry": "B1", "area_percent_of_strongest": 4, "kinetic_energy_and_motion": "S 49%, K 48%"}, {"frequency_cm-1": 135, "symmetry": "B2", "area_percent_of_strongest": 1, "kinetic_energy_and_motion": "K 58%, S 37%"}, {"frequency_cm-1": 138, "symmetry": "A1", "area_percent_of_strongest": 3, "kinetic_energy_and_motion": "K 71%, S 21%"}, {"frequency_cm-1": 150, "symmetry": "B2", "area_percent_of_strongest": "<1", "kinetic_energy_and_motion": "K 79%, S 20%"}, {"frequency_cm-1": 152, "symmetry": "B2", "area_percent_of_strongest": 1, "kinetic_energy_and_motion": "S 51%, K 45%"}, {"frequency_cm-1": 152, "symmetry": "A2", "area_percent_of_strongest": "<1", "kinetic_energy_and_motion": "S 74%, K 25%; shifts SH groups"}, {"frequency_cm-1": 160, "symmetry": "A1", "area_percent_of_strongest": 5, "kinetic_energy_and_motion": "S 54%, K 43%"}, {"frequency_cm-1": 173, "symmetry": "B1", "area_percent_of_strongest": 2, "kinetic_energy_and_motion": "S 54%, K 46%"}, {"frequency_cm-1": 183, "symmetry": "B2", "area_percent_of_strongest": 6, "kinetic_energy_and_motion": "S 59%, K 37%"}, {"frequency_cm-1": 185, "symmetry": "A2", "area_percent_of_strongest": 52, "kinetic_energy_and_motion": "S 94%"}, {"frequency_cm-1": 185, "symmetry": "A1", "area_percent_of_strongest": 14, "kinetic_energy_and_motion": "S 72%, K 15%"}, {"frequency_cm-1": 187, "symmetry": "B2", "area_percent_of_strongest": 18, "kinetic_energy_and_motion": "S 78%"}, {"frequency_cm-1": 189, "symmetry": "A1", "area_percent_of_strongest": 3, "kinetic_energy_and_motion": "S 65%, K 21%"}, {"frequency_cm-1": 189, "symmetry": "B1", "area_percent_of_strongest": 4, "kinetic_energy_and_motion": "S 89%"}, {"frequency_cm-1": 193, "symmetry": "A1", "area_percent_of_strongest": 19, "kinetic_energy_and_motion": "S 80%, K 16%"}, {"frequency_cm-1": 194, "symmetry": "B2", "area_percent_of_strongest": 16, "kinetic_energy_and_motion": "S 85%"}, {"frequency_cm-1": 279, "symmetry": "A2", "area_percent_of_strongest": 18, "kinetic_energy_and_motion": "O 82%, S 16%"}, {"frequency_cm-1": 287, "symmetry": "B1", "area_percent_of_strongest": 10, "kinetic_energy_and_motion": "O 81%"}, {"frequency_cm-1": 287, "symmetry": "B2", "area_percent_of_strongest": 10, "kinetic_energy_and_motion": "O 82%"}, {"frequency_cm-1": 288, "symmetry": "A1", "area_percent_of_strongest": 10, "kinetic_energy_and_motion": "O 82%"}, {"frequency_cm-1": 394, "symmetry": "B2", "area_percent_of_strongest": 3, "kinetic_energy_and_motion": "H 95%; turns SH groups"}, {"frequency_cm-1": 394, "symmetry": "A1", "area_percent_of_strongest": 4, "kinetic_energy_and_motion": "H 91%; turns SH groups"}, {"frequency_cm-1": 397, "symmetry": "A2", "area_percent_of_strongest": "<1", "kinetic_energy_and_motion": "H 97%; turns SH groups"}, {"frequency_cm-1": 399, "symmetry": "B1", "area_percent_of_strongest": 3, "kinetic_energy_and_motion": "H 85%; turns SH groups"}, {"frequency_cm-1": 465, "symmetry": "A1", "area_percent_of_strongest": 16, "kinetic_energy_and_motion": "S 74%, W 19%"}, {"frequency_cm-1": 465, "symmetry": "B2", "area_percent_of_strongest": 11, "kinetic_energy_and_motion": "S 76%, W 20%"}, {"frequency_cm-1": 465, "symmetry": "B1", "area_percent_of_strongest": 13, "kinetic_energy_and_motion": "S 69%, W 18%"}, {"frequency_cm-1": 470, "symmetry": "A2", "area_percent_of_strongest": 3, "kinetic_energy_and_motion": "S 75%, W 21%"}, {"frequency_cm-1": 474, "symmetry": "A1", "area_percent_of_strongest": 100, "kinetic_energy_and_motion": "S 93%"}, {"frequency_cm-1": 477, "symmetry": "B2", "area_percent_of_strongest": 2, "kinetic_energy_and_motion": "S 93%"}, {"frequency_cm-1": 892, "symmetry": "A1", "area_percent_of_strongest": 25, "kinetic_energy_and_motion": "O 92%; stretches W–O"}, {"frequency_cm-1": 900, "symmetry": "B2", "area_percent_of_strongest": 7, "kinetic_energy_and_motion": "O 92%; stretches W–O"}, {"frequency_cm-1": 2634, "symmetry": "A1", "area_percent_of_strongest": 44, "kinetic_energy_and_motion": "H 97%; stretches S–H"}, {"frequency_cm-1": 2634, "symmetry": "B2", "area_percent_of_strongest": 10, "kinetic_energy_and_motion": "H 97%; stretches S–H"}], "optical_modes_by_where_symmetry_allows_them": {"Raman": "12A2", "Raman and infrared": "17A1 + 11B1 + 17B2"}, "mean_electronic_permittivity": 3.37}, "structure": {"cell": {"a": 9.514, "b": 6.338, "c": 8.037}, "sites": [["K", "2a", 0, -0.0006, 0], ["K", "4b", 0.2285, 0.6079, 0.2557], ["W", "2a", 0, 0.9968, 0.51], ["O", "2a", 0, 0.8681, 0.3176], ["H", "2a", 0, 0.5911, 0.8243], ["S", "2a", 0, 0.3424, 0.4767], ["S", "2a", 0, 0.4964, 0.9744], ["S", "4b", 0.1888, 0.8999, 0.6507]], "relaxed_in": "r²SCAN+rVV10", "starting_structure": "a calculated one from the Materials Project"}, "ground_state": {"method": "r²SCAN+rVV10", "program": "dft", "energy_above_hull_meV_per_atom": 0, "magnetic_order": "none"}, "notes_on_the_results": {"notes": ["Its lines under 50 cm⁻¹ aren't counted among the strongest, in the shares or in the efficiencies. They lie close to the laser's own line, and their areas go nearly as the inverse square of an unsure frequency. As calculated, and in percent of the strongest line above 50 cm⁻¹, the area is 38 at 47 cm⁻¹.", "In the vibration at 474 cm⁻¹, with the largest move of an atom taken as 0.1 Å, the first-order changes of length include +0.02 Å for W–O (1.75 Å long), −0.11 to −0.08 Å for W–S (2.21 Å long) and −0.02 to +0.06 Å for K–S (3.16 to 3.69 Å long, and changing most at 3.27).", "For the three strongest lines above 50 cm⁻¹, the sites with at least 15% of the kinetic energy are: S3 (52%) and S1 (42%) in the A1 line at 474 cm⁻¹; S1 (51%) and S3 (42%) in the A2 line at 185 cm⁻¹; H (97%) in the A1 line at 2634 cm⁻¹. An element's sites are numbered in the structure's order.", "With a least direct gap of only 2.57 eV in r²SCAN+rVV10, the Raman strengths are rough, and in our test a gap of 1.2 eV gave ZnO the wrong strongest line. They grow fast as a gap narrows, so any error in the gap shows in them, and a laser of 2.33 eV that is near the real gap, or above it, gives other strengths, by resonance."]}, "run_times": {"this_property": ["r²SCAN+rVV10 finite-difference Γ-point phonons with their ground state (20 atoms, 36 k-points): 2.2 min on 16 vCPUs (AMD EPYC).", "r²SCAN DFPT permittivity and Born charges with their ground state (20 atoms, 36 k-points, further k-points of its own for the field's response): 18 s on 16 vCPUs (AMD EPYC).", "r²SCAN DFPT Raman tensors and χ⁽²⁾ with their ground state (20 atoms, 36 k-points, further k-points of its own for the field's response): 2.8 min on 16 vCPUs (Intel Xeon).", "Together these used 84 vCPU-minutes."]}}